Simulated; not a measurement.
{"formula": "Mg4Pd5In", "space_group": "P4/mmm", "property": "relaxed structure and formation energy", "method": {"name": "r²SCAN", "program": "dft", "known_error": "On alloys and other crystals with few anions or none in our tests, it missed measured formation enthalpies by 0.05 eV per atom and volumes by 1.5% on average. Its competing phases and elements may have used any of our builds. Put on one zero, their energies agreed within 0.13 meV per atom in nine of ten, but about one magnetic run in fifty ended in another state."}, "notes": ["A learned potential took the relaxation's first steps, and DFT finished it. No distortion of lower symmetry was looked for, except any that an order of spins or orbitals brings, so the crystal may be unstable against one.", "The hull is built from a list of measured and predicted phases of these elements, in the same method. Most of those were relaxed by a learned potential and then loosely by DFT, which in a few left the potential's cell as it was.", "In our tests the cohesive energies of 22 transition metals missed by 0.4 eV per atom on average, and a compound carries its elements' errors in proportion.", "The states at the Fermi level are averaged over about 0.1 eV.", "A label such as Mg1 counts that element's sites, in the structure's order.", "The formation energy is relative to hcp Mg, fcc Pd (ferromagnetic in r²SCAN, unlike the real metal; the moments lower that metal by about 10 meV per Pd atom) and tetragonal In.", "Our list of phases has no other structure of this formula, so none was compared."], "values": {"formation_energy_eV_per_atom": -0.694, "energy_above_hull_meV_per_atom": 18, "cohesive_energy_eV_per_atom": 3.67, "band_gap_eV": 0.0, "states_at_fermi_level_per_eV_per_atom": 0.36, "unenhanced_sommerfeld_coefficient_mJ_per_K2_per_mol_of_atoms": 0.86, "density_g_per_cm3": 7.69, "volume_Å3_per_atom": 16.08, "magnetic_order": "none", "dimensions_of_bonding": 3, "is_polar": false, "nearest_neighbours_Å": {"Mg–Pd": 2.73, "Pd–In": 2.8}, "neighbours": {"Mg1": "8 Pd (4 at 2.73 and 4 at 2.74 Å) and 6 Mg (1 at 3.13, 1 at 3.14 and 4 at 3.18 Å)", "Mg2": "8 Pd at 2.75 Å, 5 Mg (1 at 3.14 and 4 at 3.18 Å) and 1 In at 3.26 Å", "Pd1": "8 Mg at 2.74 Å and 6 Pd (2 at 3.12 and 4 at 3.18 Å)", "Pd2": "8 Mg (4 at 2.73 and 4 at 2.75 Å) and 6 Pd (1 at 3.12, 1 at 3.17 and 4 at 3.18 Å)", "Pd3": "4 Mg at 2.75 Å, 4 In at 2.80 Å and 5 Pd (1 at 3.17 and 4 at 3.18 Å)", "In": "8 Pd at 2.80 Å, 4 In at 3.18 Å and 2 Mg at 3.26 Å"}, "lowest_mixture_of_other_formulas": [{"formula": "Mg2Pd3In", "space_group": "P-3m1", "share_of_atoms": 0.6, "formation_energy_eV_per_atom": -0.709, "structure_is_from": "OQMD"}, {"formula": "MgPd", "space_group": "Pm-3m", "share_of_atoms": 0.4, "formation_energy_eV_per_atom": -0.717, "structure_is_from": "the Materials Project"}], "energy_above_that_mixture_meV_per_atom": 18}, "structure": {"cell": {"a": 3.176, "c": 15.933}, "sites": [["Mg", "2g", 0, 0, 0.0983], ["Mg", "2g", 0, 0, 0.2951], ["Pd", "1c", 0.5, 0.5, 0], ["Pd", "2h", 0.5, 0.5, 0.1959], ["Pd", "2h", 0.5, 0.5, 0.3947], ["In", "1b", 0, 0, 0.5]], "relaxed_in": "r²SCAN", "before_relaxation": {"source": "a calculated one from the Alexandria database", "space_group": "P4/mmm", "cell": {"a": 3.213, "c": 15.994}, "sites": [["Mg", "2g", 0, 0, 0.0977], ["Mg", "2g", 0, 0, 0.2938], ["Pd", "1c", 0.5, 0.5, 0], ["Pd", "2h", 0.5, 0.5, 0.1952], ["Pd", "2h", 0.5, 0.5, 0.3938], ["In", "1b", 0, 0, 0.5]]}}, "notes_on_the_results": {"notes": ["The relaxed crystal is itself among the listed phases, one from Alexandria.", "No lower state came from starting with parallel spins."]}, "run_times": {"relaxation_and_ground_state": ["The learned potential PET-MAD, first guess at the structure, which DFT may not use (10 atoms): 15 s on 4 vCPUs (AMD EPYC).", "r²SCAN single point, 5 runs (10 atoms): from 12 s (256 k-points, light settings) to 19 s (256 k-points, spin-polarised, light settings) on 4 vCPUs (AMD EPYC), summing to 80 s.", "r²SCAN relaxation, 2 runs (10 atoms, 7 steps): 11 s (256 k-points) and 18 s (512 k-points) on 16 vCPUs (AMD EPYC).", "r²SCAN single point with band energies (10 atoms, 288 k-points, bands at 162 k-points): 11 s on 16 vCPUs (AMD EPYC).", "Together these used 17 vCPU-minutes."]}}